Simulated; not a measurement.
{"material": "amorphous Ga₅₆Al₃₆Sn₈ oxide", "family": "amorphous oxide semiconductors", "design": {"base": "Ga", "second": "Sn", "second_percent": 8, "third": "Al", "third_percent": 36, "fourth": null, "fourth_percent": 0}, "nominal_atomic_percent": {"Al": 14.17, "Ga": 22.05, "O": 60.63, "Sn": 3.15}, "method": "The learned potential PET-MAD-S 1.6 cooled 6 melts of about 100 atoms (starting temperature 3200 to 3600 K) at 69 to 80 K/ps, with its pressure corrected to DFT's, to 45% of their starting temperature, and then to 300 K in a few ps. r²SCAN+rVV10 then relaxed each glass's atoms and volume at 0 K. Springs kept the hot anions from pairing. So fast a quench leaves more disorder than a real glass has, and the composition may really crystallise or unmix. VASP then calculated the cells in r²SCAN+rVV10 at one k-point, without spin. A cell counts as relaxed if no force is over 0.15 eV/Å. A learned potential proposes how the ions follow a strain or a field, and directions in which it slides are pinned. That can leave one cell's modulus a fifth too high. The moduli are Voigt's averages, an upper bound. Neighbours are counted within 1.32 times the cation's usual distance to its three nearest anions, and their means are over the cations. The mean bond length averages each kind of bond's median. The formation energy is from the elements' crystals and molecules, whose runs had their own cutoff and k-meshes, with no correction. The electrons' responses are plain r²SCAN's. The spectrum is of independent electrons on a finer mesh, with the empty bands raised by HSE06's shift. Tauc's line is fitted where α is 30,000 to 200,000 per cm, and no gap is given where it ends well below the cells' lowest transitions. The index is at 633 nm, from ε∞ in a finite field, with that spectrum's dispersion.", "check_against_measurements": {"summary": "Against measurements on dense films and bulk glasses of oxides and oxynitrides, this method's mean error, and its root-mean-square error in a change, were: density 1% low and 5% (45 cases); Young's modulus 18% low and 21% (29 cases); index 1% high and 3% (34 cases); dielectric constant κ 3% low and 37% (76 cases); Tauc gap 13% low and 23% (31 cases, and 1 with no value). Over amorphous materials of all sorts, they were 1% high and 2% for 50 bond lengths, and 1% high and 13% for 53 coordination numbers. No formation energy or thermal conductivity was compared.", "properties": {"density": {"bar": "met", "least_change_taken_as_resolved": "12%"}, "Young's modulus": {"bar": "missed, with an error in a change of 21% (23% among films), against a bar of 11% and 64% for predicting no change", "least_change_taken_as_resolved": "26%"}, "refractive index": {"bar": "missed, with an error in a change of 4.1% among films, against a bar of 3.5% and 19% for predicting no change", "least_change_taken_as_resolved": "7%"}, "dielectric constant κ": {"bar": "missed, with an error in a change of 37% (45% among films), against a bar of 15% and 90% for predicting no change", "least_change_taken_as_resolved": "57%"}, "mean bond length": {"bar": "missed, with an error in a change of 2.7% among films, against a bar of 2% and 22% for predicting no change", "least_change_taken_as_resolved": "4%"}, "mean coordination number": {"bar": "missed, with an error in a change of 13% (15% among films), against a bar of 10% and 69% for predicting no change", "least_change_taken_as_resolved": "17%"}}}, "density_g_per_cm3": {"mean": 4.709, "standard_error": 0.053, "cells": 6}, "youngs_modulus_gpa": {"mean": 138.009, "standard_error": 6.964, "cells": 6}, "refractive_index": {"mean": 1.823, "standard_error": 0.01, "cells": 4}, "static_dielectric_constant": {"mean": 9.574, "standard_error": 0.212, "cells": 4}, "mean_coordination": {"mean": 4.74, "standard_error": 0.055, "cells": 6}, "mean_bond_length_angstrom": {"mean": 1.884, "standard_error": 0.005, "cells": 6}, "formation_energy_ev_per_atom": {"mean": -2.408, "standard_error": 0.005, "cells": 6}, "reuss_lower_bound_on_youngs_modulus_gpa": 129.525, "neighbours": {"Al": {"O": {"number": 4.631, "median_distance_angstrom": 1.812}}, "Ga": {"O": {"number": 4.674, "median_distance_angstrom": 1.902}}, "O": {"Al": {"number": 1.075, "median_distance_angstrom": 1.812}, "Ga": {"number": 1.704, "median_distance_angstrom": 1.902}, "Sn": {"number": 0.298, "median_distance_angstrom": 2.045}}, "Sn": {"O": {"number": 5.684, "median_distance_angstrom": 2.045}}}, "notes_on_the_results": {"remarks": ["HSE06's highest filled and lowest empty levels at Γ, which may be a defect's, lie 3.86, 3.64, 3.96, 3.93 eV apart in the cells. It puts the six levels on each side of the gap 1.22 eV further apart, on average, than r²SCAN does.", "No Tauc gap is given, since the fitted line ends below the cells' lowest transitions.", "The cells' own indices are 1.845, 1.797, 1.821, 1.829, and those cells' mean density is 4.699 g/cm³."]}, "run_times": ["melt and quench on the learned potential PET-MAD-S 1.6 (with VASP's single points, to correct its pressure), 6 runs (99 to 102 atoms): 2,956 to 4,587 s each on 16 vCPUs (AMD EPYC).", "r²SCAN+rVV10 relaxation in VASP, 6 runs (99 to 102 atoms): 454 to 2,217 s each on 16 vCPUs (AMD EPYC, Intel Xeon).", "r²SCAN response to a field in VASP, 4 runs (99 atoms): 804 to 1,861 s each on 16 vCPUs (AMD EPYC, Intel Xeon).", "r²SCAN+rVV10 force constants in VASP, 4 runs (99 atoms): 990 to 1,600 s each on 16 vCPUs (AMD EPYC, Intel Xeon).", "r²SCAN+rVV10 elastic constants in VASP, 6 runs (99 to 102 atoms): 1,614 to 2,535 s each on 16 vCPUs (AMD EPYC, Intel Xeon).", "HSE06 levels in VASP, 4 runs (99 atoms): 169 to 297 s each on 16 vCPUs (AMD EPYC, Intel Xeon).", "r²SCAN optical spectrum in VASP, 4 runs (99 atoms): 1,585 to 2,262 s each on 16 vCPUs (AMD EPYC)."]}